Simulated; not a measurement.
{"formula": "Mg3(BO3)2", "space_group": "Pnnm", "property": "point defect", "of": {"defect": "Li on Mg's site", "site": ["Mg", "2a", 0, 0, 0]}, "method": {"name": "DD-RSH-CAM supercell at one k-point, with the atoms held where r²SCAN left them after a search in PBEsol, and corrected for its size", "program": "VASP 6.6.1, with our DFT code for the band gap and the permittivities, and pydefect 0.10.1 for the correction", "known_error": "Four deep acceptors' levels were 0.4 to 1.2 eV deeper than measured."}, "notes": ["Charges from +1 to −1 were calculated, in a supercell of 88 atoms whose images lie 10.0 Å apart. There, at one mean-value k-point, away from Γ, VASP relaxed nine defect structures with PBEsol, and then, with r²SCAN, the best at each charge that the defect held. A relaxation stops, often at its first step in the second functional, once it is predicted to gain under 4 meV more in the first or 8 meV in the second, and that gain is counted. One that runs out of steps may have up to 50 meV left. The size correction (after Kumagai and Oba) uses a static permittivity of 7.0 to 7.4 by axis. Of two sites it is on the one that is lowest at a charge of −1, by 0.45 eV in PBEsol. Its other charges were started only there, and on another site its levels may differ.", "Only the nearest neighbours are listed, so longer bonds may be left out.", "In our tests on nine oxides of Zn, Cd or main-group metals, DD-RSH-CAM's gap was always wider than the measured one, by 0.7 eV on average. So this gap may be too wide, and levels may lie nearer one edge or both than is given.", "The remaining notes are on the crystal's structure and ground state.", "The gap in r²SCAN is typically 20 to 30% too narrow, by our tests."], "caution": "Some of these results are doubtful; see the notes after them.", "structure": {"cell": {"a": 4.499, "b": 5.39, "c": 8.411}, "sites": [["Mg", "2a", 0, 0, 0], ["Mg", "4f", 0, 0.5, 0.1867], ["B", "4g", 0.4539, 0.2555, 0], ["O", "4g", 0.2508, 0.6793, 0], ["O", "8h", 0.2019, 0.7044, 0.3609]], "relaxed_in": "r²SCAN", "starting_structure": "a measured one from the Crystallography Open Database"}, "values": {"host_band_gap_eV": 9.7, "stable_charges": [0, -1], "further_charges_may_be_stable": true, "transition_levels": [{"charges": "0/-1", "above_valence_band_eV": 2.78, "below_conduction_band_eV": 6.92}]}, "ground_state": {"method": "r²SCAN", "program": "our DFT code", "energy_above_hull_meV_per_atom": 0, "magnetic_order": "none"}, "notes_on_the_results": {"notes": ["VASP then ran DD-RSH-CAM on three of the defect's structures and on the perfect cell, with the atoms held. Those are the states that were stable in r²SCAN or might become so, and the hybrid hasn't tested any other charge. The valence-band top is the perfect cell's highest level, moved by r²SCAN's step from its k-point to the true top, and the gap of 9.7 eV is DD-RSH-CAM's by our DFT code. DD-RSH-CAM's share of exact exchange falls from 100% at short range to 36% at long range, which is the inverse of the crystal's electronic permittivity, and is half way between at 0.3 Å.", "As the Fermi level rises through the gap, the defect's charge goes from 0 to −1. (0/−1) lies 2.78 eV above the valence-band top and 6.92 eV below the conduction-band bottom. No positive state was found to be stable in the gap (but no starting structure put a second hole into the first one's distortion).", "Counting from the valence-band top, the study from r²SCAN's energies, in HSE06's gap of 7.3 eV, has (0/−1) at 2.00 eV. That puts (0/−1) 5.27 eV below HSE06's conduction-band bottom. That study's energy at a charge of 0 isn't plain r²SCAN's, whose self-interaction tends to spread a carrier. The trapped hole's energy is taken from its orbital, as calculated in the same structure without that carrier.", "At a charge of −1, it has 6 O at 2.13 Å and 2 B at 2.45 Å, where Mg had 6 O at 2.06 to 2.09 Å and 2 B at 2.46 Å. At a charge of 0, with one unpaired electron and 78% of the atoms' spin on one O, it has 5 O at 1.95 to 2.16 Å and 1 B at 2.31 Å, where Mg had 6 O at 2.06 to 2.09 Å and 2 B at 2.46 Å (of which 1 B is now 2.70 Å away and 1 O is now 2.44 Å away).", "At a charge of 0, DD-RSH-CAM leaves a force of 1.7 eV/Å, net of any in the perfect cell, on an atom, so that state might gain up to some tenths of an eV by relaxing. With self-interaction taken out, the study in r²SCAN traps a hole 2.00 eV from the valence-band top, at a charge of 0. Methods can differ by half an eV or more on such a carrier, even on one structure."]}, "run_times": {"this_property": ["Our DFT code, r²SCAN DFPT permittivity and Born charges with their ground state (22 atoms, 48 k-points, further k-points of its own for the field's response): 13 s on 16 vCPUs (AMD EPYC).", "Our DFT code, RPA@r²SCAN dielectric matrix at one q-point with its ground state (22 atoms, 4 k-points, 851 empty bands, 150 eV screening cutoff): 34 s on 16 vCPUs (AMD EPYC).", "Our DFT code, DD-RSH-CAM single point (22 atoms, 32 k-points): 39 s on 16 vCPUs (AMD EPYC).", "Our DFT code, DD-RSH-CAM's screened stand-in single point with band energies (22 atoms, 32 k-points, bands at 1 k-point): 47 s on 16 vCPUs (AMD EPYC).", "Our DFT code, r²SCAN single point (22 atoms, 48 k-points): 7 s on 4 vCPUs (AMD EPYC).", "Our DFT code, HSE06 single point with band energies (22 atoms, 32 k-points, bands at 1 k-point): 38 s on 16 vCPUs (AMD EPYC).", "Our DFT code, r²SCAN single point with band energies (22 atoms, 108 k-points, bands at 4 k-points): 11 s on 4 vCPUs (AMD EPYC).", "Our DFT code, r²SCAN DFPT Γ-point phonons, permittivity and Born charges with their ground state (22 atoms, 48 k-points, further k-points of its own for the field's response): 25 s on 16 vCPUs (AMD EPYC).", "pydefect, finite-size charge corrections, 17 runs: 2 to 3 s each on 4 vCPUs, summing to 43 s.", "Its runs, timed or not, include those on the perfect crystal, and the semilocal search for the defect's structures."]}}